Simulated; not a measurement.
{"formula": "RbEuS2", "space_group": "R-3m", "property": "magnetic ground state among collinear orders", "method": {"name": "r²SCAN+rVV10", "program": "dft", "known_error": "On compounds whose moments are Eu's in our tests, it told rightly whether a magnet has a net moment or is an antiferromagnet in 40 of 65, gave a net moment to 25 of the 51 antiferromagnets, and gave moments to all 6 that have no magnetic order. Its competing phases and elements may have used one too. Put on one zero, their energies agreed within 0.13 meV per atom in nine of ten, but about one magnetic run in fifty ended in another state."}, "notes": ["The moments are spins alone, and a site's is that within a sphere whose radius is about 0.4 of its atom's shortest bond.", "The polarisation is averaged over about 0.1 eV.", "r²SCAN can make the volume of a compound of divalent Eu 5% too small. It also binds trivalent Eu too weakly, by about 0.6 eV for each Eu atom beyond its usual error, in our test against measurement."], "caution": "Some of these results are doubtful; see the notes after them.", "structure": {"cell": {"a": 4.186, "c": 22.537}, "sites": [["Rb", "3a", 0, 0, 0], ["Eu", "3b", 0, 0, 0.5], ["S", "6c", 0, 0, 0.2315]], "relaxed_in": "r²SCAN+rVV10", "starting_structure": "a measured one from the Crystallography Open Database"}, "values": {"magnetic_order": "ferromagnetic", "kind_of_order_is_decided_in_this_method": false, "net_moment_μB_per_formula_unit": 6.0, "magnetisation_T": 0.61, "site_moments_μB": {"Eu": 6.31, "S": -0.18}, "spin_polarisation_at_fermi_level_percent": 100, "whole_band_gap_of_the_insulating_spin_eV": 3.4, "list_of_orders": [{"order": "spins opposed in none of the Eu–Eu pairs at 4.19 Å and all at 7.89 Å", "energy_meV_per_magnetic_atom": -0.2}, {"order": "spins opposed in none of the Eu–Eu pairs at 4.19 Å and half at 7.89 Å", "energy_meV_per_magnetic_atom": -0.1}, {"order": "parallel spins", "energy_meV_per_magnetic_atom": 0}, {"order": "spins opposed in 1/3 of the Eu–Eu pairs at 4.19 Å and 5/6 at 7.89 Å", "energy_meV_per_magnetic_atom": 21}]}, "ground_state": {"method": "r²SCAN+rVV10", "program": "dft", "energy_above_hull_meV_per_atom": 28}, "notes_on_the_results": {"notes": ["By their coarse meshes of k-points, the list's energies can be several meV off.", "Its Eu has a moment of about 6 μB, which marks it as trivalent, or nearly so. The real trivalent ion has no moment in its ground state, since its orbital moment, which is left out here, cancels its spin. r²SCAN+rVV10 also puts its one empty majority-spin 4f level at or just above the Fermi level, which closes any real gap or makes it far too narrow.", "The magnetic order is undecided, since the lowest states are too close to rank with confidence. One of them has opposed spins and no net moment, and the values are for another.", "This is the lowest state found from 11 collinear starts. The list's distances and energies, per Eu, are from rougher runs with fewer k-points, on the structure relaxed from parallel spins. With the full k-points, and relaxed only where that promised a gain, the best other state lies 0.1 meV per Eu higher. The list leaves out further states, from +30 up.", "It is a half-metal, with its gap in the minority spin. r²SCAN puts europium's filled 4f states too high, which often closes a gap, and then makes its magnetic order and spin polarisation unreliable. In that functional the crystal's electrons nearly fill whole bands, so the real one may well be a semiconductor.", "r²SCAN+rVV10 can choose the wrong magnetic order in a metal."]}}